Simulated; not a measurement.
{"formula": "Mg3Se2S", "space_group": "Immm", "property": "spin–orbit splittings at the band edges", "method": {"name": "r²SCAN with spin–orbit coupling", "program": "dft", "known_error": "In our tests on 11 semiconductors with no atom heavier than tellurium, r²SCAN's split-off energies were typically 5% under the measured ones (in Carrier and Wei, arXiv:cond-mat/0403409), while its gaps are usually too narrow, and its spin splittings have had only one test against measurement (Sakano et al., arXiv:1205.3005)."}, "notes": ["The bands, and so the gap, were made self-consistent with spin–orbit coupling, with no atom moved.", "The crystal has an inversion, which with time reversal keeps every level twofold, so no band's spins are split.", "Coordinates of k are in the reciprocal axes of the conventional cell.", "The remaining notes are on the crystal's structure and ground state.", "The gap in r²SCAN is typically 20 to 30% too narrow, by our tests."], "structure": {"cell": {"a": 3.803, "b": 5.39, "c": 11.43}, "sites": [["Mg", "2a", 0, 0, 0], ["Mg", "4i", 0, 0, 0.3417], ["Se", "4j", 0.5, 0, 0.1672], ["S", "2d", 0.5, 0, 0.5]], "relaxed_in": "r²SCAN", "starting_structure": "a calculated one from the Alexandria database"}, "values": {"r²SCAN_gap_without_the_coupling_eV": 2.68, "r²SCAN_gap_with_the_coupling_eV": 2.6, "valence_top_at": "Γ", "conduction_bottom_at": "zone-boundary point k = (0.5, 0, 0.5)", "valence_spin_splitting_meV": 0, "valence_spin_splitting_coefficient_α_eV_Å": 0, "conduction_spin_splitting_meV": 0, "conduction_spin_splitting_coefficient_α_eV_Å": 0}, "ground_state": {"method": "r²SCAN", "program": "dft", "energy_above_hull_meV_per_atom": 18, "magnetic_order": "none"}, "notes_on_the_results": {"notes": ["Without the coupling, neither edge is a threefold level that lies clear of the other bands, so no split-off energy is given."]}, "run_times": {"this_property": ["r²SCAN+SOC single point with band energies (6 atoms, 72 k-points, with a search for the band edges over many further k-points): 5 s on 16 vCPUs (AMD EPYC)."]}}